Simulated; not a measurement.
{"formula": "CsSrCrCl6", "space_group": "P312", "property": "refractive index and optical absorption", "method": {"name": "r²SCAN+U+rVV10 by independent particles, moved to HSE06's gap, without excitons, local fields, phonons or spin–orbit coupling", "program": "dft", "known_error": "We have no test on magnets, and in our tests on 54 other crystals with direct gaps over 1.2 eV, it missed the refractive index measured below the gap by 3% on average."}, "notes": ["In a magnet one shift for all transitions is crude, and those within an ion's own shell, which colour many such crystals, are missing.", "The onsets share the error of HSE06's gap. In our tests on 44 magnetic insulators of 3d metals, HSE06 missed the measured gap, mostly an edge of absorption, by 0.7 eV on average, and was usually too wide.", "Coordinates of k are in the reciprocal axes of the conventional cell.", "The remaining notes are on the crystal's structure and ground state.", "In our tests on five chlorides and bromides, the gap in r²SCAN with a U was up to 1.5 eV too narrow.", "r²SCAN+U+rVV10 can choose the wrong magnetic order, or give one to a crystal that really has none."], "caution": "The crystal's structure or ground state is in some doubt; see the notes after the results.", "structure": {"cell": {"a": 6.931, "c": 7.342}, "sites": [["Cs", "1a", 0, 0, 0], ["Sr", "1d", "1/3", "2/3", 0.5], ["Cr", "1f", "2/3", "1/3", 0.5], ["Cl", "6l", 0.3934, 0.0542, 0.6904]], "relaxed_in": "r²SCAN+U+rVV10 (U = 1 eV on Cr)", "starting_structure": "a calculated one from the Alexandria database"}, "values": {"refractive_index_at_long_wavelengths": 1.64, "electronic_permittivity": 2.7, "refractive_index_at_589_nm": 1.67, "refractive_index_at_589_nm_by_polarisation": {"across c": 1.67, "along c": 1.66}, "birefringence_at_long_wavelengths": 0.009, "birefringence_at_589_nm": 0.01, "abbe_number": 31, "onset_of_direct_absorption_at_1_per_μm_eV": 4.4, "onset_above_band_gap_eV": 0.06, "onset_of_direct_absorption_at_10_per_μm_eV": 4.93, "direct_absorption_at_589_nm_per_μm": 0, "efficiency_of_an_ideal_solar_cell_0.5_μm_thick_by_direct_absorption_percent": 0.0}, "ground_state": {"method": "r²SCAN+U+rVV10", "program": "dft", "energy_above_hull_meV_per_atom": 92, "magnetic_order": "ferromagnetic", "kind_of_order_is_decided_in_this_method": false}, "notes_on_the_results": {"notes": ["Every transition is moved up by 1.24 eV, which makes the least direct gap 4.35 eV, as in HSE06. That is also its band gap, to within 0.02 eV.", "The transition across r²SCAN+U+rVV10's least direct gap, at a point near k = (0.67, −0.33, 0.08), is weak: its Kane energy 2|p|²/m is 0.03 eV, as a mean over polarisations (0.00 across c and 0.08 along c). The first transition at that point whose mean Kane energy is 1 eV or more lies 2.08 eV higher.", "The polarisations' onsets lie close together: their spread, from where one reaches 1 per μm to where all do, is 0.04 eV.", "Up to 11 eV, the mean ε₂, smoothed by 0.1 eV, has peaks of 1.7 at 5.1 eV, 5.7 at 6.6 eV and 2.5 at 8.1 eV.", "The remaining notes are on the crystal's structure and ground state.", "The magnetic order is undecided, since the lowest states are too close to rank with confidence.", "The gap depends on the order: in r²SCAN+U+rVV10 and on the same k-points, another state, with opposed spins and no net moment, has a gap that is 0.05 eV wider."]}, "run_times": {"this_property": ["HSE06 single point with band energies (9 atoms, 3×3×3 k-mesh, bands at 6 k-points, spin-polarised): 56 s on 16 vCPUs (Intel Xeon).", "r²SCAN+U+rVV10 single point with independent-particle optics (9 atoms, 150 k-points, 75-point k-mesh for the optics, 102 bands, k·p interpolation between the k-points, spin-polarised): 2.1 min on 4 vCPUs (Intel Xeon).", "r²SCAN+U+rVV10 single point with independent-particle optics (9 atoms, 150 k-points, 1 k-point for the optics, 32 empty bands, spin-polarised): 30 s on 16 vCPUs (Intel Xeon).", "Together these used 31 vCPU-minutes."]}}